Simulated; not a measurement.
{"formula": "SrNiPdSn2", "space_group": "I-4m2", "property": "Mössbauer parameters", "of": {"nucleus": "119Sn"}, "method": {"name": "r²SCAN", "program": "dft", "known_error": "In our tests its isomer shifts missed 27 measured ones by 0.12 mm/s on average, and its splittings were typically a quarter off, and too large for tin(II)."}, "notes": ["The parameters are for atoms at rest. Velocities are for the γ ray of 23.87 keV. The splitting has the sign of eQVzz, for the excited level's tabulated quadrupole moment Q of −132 mb (Stone, IAEA, INDC(NDS)-0833, 2021).", "The isomer shift is against CaSnO₃ or SnO₂, from the density at the nucleus by a straight line that is fitted to the measured shifts of 27 sites. How well it ranks similar crystals hasn't been tested.", "Spin–orbit coupling is left out, which can move the gradients at and beside Sn. In our tests it moved some heavy elements' by next to nothing, and Bi's in Bi₂Se₃ by over half."], "values": {"sites": {"Sn": {"isomer_shift_mm_per_s": 1.86, "quadrupole_splitting_mm_per_s": -1.0, "Vzz_1e21_V_per_m2": 12.0, "asymmetry": 0.16, "Vzz_axis": "along c"}}}, "structure": {"cell": {"a": 4.588, "c": 10.832}, "sites": [["Sr", "2a", 0, 0, 0], ["Ni", "2c", 0, 0.5, 0.25], ["Pd", "2d", 0, 0.5, 0.75], ["Sn", "4e", 0, 0, 0.3617]], "relaxed_in": "r²SCAN", "starting_structure": "a calculated one from the Alexandria database"}, "ground_state": {"method": "r²SCAN", "program": "dft", "energy_above_hull_meV_per_atom": 56, "magnetic_order": "none"}, "notes_on_the_results": {"notes": ["By Löwdin's projections, Sn's valence shell holds 1.39 s and 2.92 p electrons, of which the p orbital along the axis of Vzz holds 0.87 electrons, and the two across it 1.03 each on average. These counts move charge from anions to cations, so they compare only between sites with like neighbours, and to about 0.03 electron. In our tests an imbalance of under 0.2 electron followed the gradient poorly. In a few test crystals an s electron was worth about +3.6 mm/s of shift, and a p electron −0.4."]}, "run_times": {"this_property": ["r²SCAN single point with electric field gradients (5 atoms, 3,888 k-points): 26 s on 16 vCPUs (AMD EPYC).", "r²SCAN single point with electric field gradients (5 atoms, 1,600 k-points): 36 s on 4 vCPUs (AMD EPYC).", "r²SCAN single point (5 atoms, 864 k-points): 29 s on 4 vCPUs (AMD EPYC).", "Together these used 11 vCPU-minutes."]}}